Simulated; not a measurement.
{"formula": "CsTlMo2O8", "space_group": "P-3m1", "property": "effective masses", "method": {"name": "r²SCAN without spin–orbit coupling or phonons, as the bare bands' conductivity masses, averaged over each edge's carriers at 300 K", "program": "The DFT code and BoltzTraP2 26.3.1"}, "notes": ["A carrier's mass is the harmonic mean over directions.", "The distance to the next band is the least at one k-point, among the states within 0.1 eV of the edge.", "Values are capped at 50 mₑ. A heavier mass is only rough, and the interpolation's noise can make it far too light.", "The remaining notes are on the crystal's structure and ground state.", "In a wide-gap oxide of Ti, V, Nb, Ta, Mo or W, the gap in r²SCAN is typically 0 to 15% below the measured edge of absorption, by our tests."], "caution": "Some of these results are doubtful; see the notes after them.", "values": {"electron_mass_mₑ": 8.8, "electron_masses_by_direction_mₑ": {"in the ab plane": 5.9, "along c": "over 50"}, "electron_density_of_states_mass_mₑ": 15, "effective_density_of_conduction_states_at_300_K_per_cm3": 1.5e+21, "conduction_bottom_at": "M", "distance_to_the_next_conduction_band_eV": 1.16, "hole_mass_mₑ": 4.9, "hole_masses_by_direction_mₑ": {"in the ab plane": 4.5, "along c": 5.9}, "hole_density_of_states_mass_mₑ": 16, "effective_density_of_valence_states_at_300_K_per_cm3": 1.6e+21, "valence_top_at": "M", "distance_to_the_next_valence_band_eV": 0.0}, "structure": {"cell": {"a": 5.96, "c": 8.17}, "sites": [["Cs", "1a", 0, 0, 0], ["Tl", "1b", 0, 0, 0.5], ["Mo", "2d", "1/3", "2/3", 0.2669], ["O", "2d", "1/3", "2/3", 0.0564], ["O", "6i", 0.1693, 0.8307, 0.3335]], "relaxed_in": "r²SCAN", "starting_structure": "a calculated one from the Open Quantum Materials Database"}, "ground_state": {"method": "r²SCAN", "program": "dft", "energy_above_hull_meV_per_atom": 10, "magnetic_order": "none"}, "notes_on_the_results": {"notes": ["Electrons, whose edge lies at M: 5.93 mₑ in the ab plane and 330 along c, with a harmonic mean of 8.82. Their density-of-states mass, with all bands and valleys, is 15.4 mₑ. At the edge's own wavevector, the next band lies 1.32 eV higher. Among the states within 0.1 eV of the edge, that vertical distance falls to about 1.16 eV.", "The remaining notes are on the crystal's structure and ground state.", "The crystal lies 10 meV per atom above another structure of this formula, one built by analogy with a form of CsYMo₂O₈, in space group Pccm."], "on_the_method": {"known_error": "We have no test on bands as narrow as its electrons' and holes', whose masses depend strongly on the functional, and whose real carriers often hop as small polarons."}}, "run_times": {"this_property": ["r²SCAN single point with band energies, 2 runs (12 atoms, 36 k-points): 7 s (bands at 1 k-point) and 9 s (bands at 31 k-points) on 4 vCPUs (Intel Xeon).", "r²SCAN single point with band energies, 4 runs (12 atoms, 36 k-points): from 12 s (bands at 320 k-points) to 35 s (bands at 140 k-points) on 16 vCPUs (Intel Xeon), summing to 74 s.", "BoltzTraP2, band interpolation and Boltzmann transport (12 atoms, 9 bands, 335 irreducible k-points): 7 s on 4 vCPUs (AMD EPYC).", "Together these used 21 vCPU-minutes."]}}